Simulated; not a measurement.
{"subject": "Segregation of W in place of Al to the Σ3 (112)[1-10] symmetric tilt boundary of RuAl (CsCl type)", "series": ["Guests in place of Al at the Σ3 (112)[1-10] symmetric tilt boundary of RuAl (CsCl type), in which the guest changes", "W in place of Al at the grain boundaries of RuAl (CsCl type), in which the boundary changes"], "method": "Plane-wave PAW r²SCAN in our DFT code, at a cutoff of 450 eV, with no spin–orbit coupling, zero-point energy or entropy. The periodic cell has 176 sites and one guest for every 0.87 nm² of the boundary, 9.9 Å from its images. Its size is fixed, and its second boundary, whose atoms are held, is 13.5 Å away. The learned potential PET-MAD proposed forms at the boundary from 30 starts. r²SCAN relaxed 3 of those forms, mostly the likeliest to be lowest. The perfect crystal, in a cell of 128 sites, was searched likewise. Throughout, the perfect crystal included, the guest replaces one Al atom. It may prefer another sort of site, which isn't compared here. A guest beside a vacancy wasn't tried, and a large one may lie lower there. Relaxations ran to 0.015 eV/Å, looser than the program's default, on 4 k-points with a Gaussian smearing of 0.25 eV. Each energy is a single point on 24 k-points, at a smearing of 0.15 eV, with a search for lower electronic states, extrapolated to no smearing. In those the program solves a few k-points and interpolates to the rest, which isn't its default, and the search's trials take a coarser mesh. The other cells' meshes are about as dense. The other methods are such single points on r²SCAN's lowest structures, scaled to their own volume of RuAl: PBEsol (360 eV, lengths × 0.9975) and RPBE (360 eV, lengths × 1.0131). Neighbours are an element's atoms up to 1.25 times as far as its nearest. A segregation energy is a form's energy less that of the guest's lowest form in the perfect crystal, so a negative one means that the boundary binds it. Whether the guest would dissolve or precipitate isn't tested.", "known_errors": "In our tests on 6 cases in conducting compounds, twice the area moved the lowest segregation energy by 0.03 eV on average (3% of the mean size, and at most 0.05 eV), and the change in the work of separation by 0.02 eV on average (2% of the mean size, and at most 0.03 eV). Harder searches on other potentials found a form over 0.05 eV lower, in the bulk or at the boundary, in 1 of 20 random cases, and on the faces in 1 of 20. The wider cells were of NiAl, RuAl and TiN, the searches were in those, ZrN and TaN, and neither had a silicide or an antisite.", "lab_check": "Too few measurements could be compared to pass or fail our segregation energies in conducting compounds. Against the only one, a loosely measured free energy in NiAl, r²SCAN bound the guest too strongly, by 438% of the measured size.", "clean_boundary": {"method": "r²SCAN", "crystal": "CsCl type", "sigma": 3, "disorientation_deg": 60.0, "energy_J_m2": 0.633, "excess_volume_A": 0.14, "work_of_separation_J_m2": 4.86, "roomiest_hole_radius_A": 1.87, "roomiest_hole_radius_in_the_bulk_A": 1.67, "repeat_in_coincidence_cells": 1, "found_by": "A search of 1,492 trials on interatomic potentials, ranked by the learned PET-MAD, varied the grains' slide, the boundary's number of atoms and its repeat, at the crystal's composition. r²SCAN relaxed the lowest candidates, and this is the lowest of those that ended soundly, or the simplest that ties with it."}, "doubts": ["Some of these results are doubtful; see the notes after them."], "in_the_perfect_crystal": [{"form": "in place of Al", "r²SCAN": {"site_without_the_guest": {"neighbours": "8 Ru at a mean 2.58 Å and 6 Al at a mean 2.98 Å", "Voronoi_volume_A3": 13.3}, "guest_to_neighbours_A": {"Ru": [2.59, 2.59, 2.59, 2.59, 2.59, 2.59, 2.59, 2.59], "Al": [3.0, 3.0, 3.0, 3.0, 3.0, 3.0]}, "guest_Voronoi_volume_A3": 13.5, "largest_move_of_the_host_A": 0.03, "guest_Bader_charge_e": 0.91}}], "at_the_boundary": [{"form": "in place of Al, on the plane (the roomiest site)", "such_places_per_nm2": 4.59, "r²SCAN": {"site_without_the_guest": {"neighbours": "8 Ru at a mean 2.61 Å and 6 Al at a mean 3.04 Å", "Voronoi_volume_A3": 13.8}, "guest_to_neighbours_A": {"Ru": [2.53, 2.56, 2.62, 2.62, 2.63, 2.63, 2.63, 2.63], "Al": [3.02, 3.02, 3.02, 3.02, 3.1, 3.11]}, "guest_Voronoi_volume_A3": 13.9, "largest_move_of_the_host_A": 0.08, "guest_Bader_charge_e": 0.86, "segregation_energy_eV": -0.26}}, {"form": "in place of Al, 2.5 Å from the plane (the tightest site)", "such_places_per_nm2": 9.18, "r²SCAN": {"site_without_the_guest": {"neighbours": "8 Ru at a mean 2.59 Å and 6 Al at a mean 3.00 Å", "Voronoi_volume_A3": 13.4}, "guest_to_neighbours_A": {"Ru": [2.57, 2.58, 2.59, 2.59, 2.6, 2.6, 2.61, 2.65], "Al": [2.99, 2.99, 2.99, 3.01, 3.01, 3.09]}, "guest_Voronoi_volume_A3": 13.5, "largest_move_of_the_host_A": 0.04, "guest_Bader_charge_e": 0.89, "segregation_energy_eV": 0.12}}, {"form": "in place of Al, 1.4 Å from the plane", "such_places_per_nm2": 9.18, "r²SCAN": {"site_without_the_guest": {"neighbours": "7 Ru at a mean 2.59 Å and 6 Al at a mean 2.92 Å", "Voronoi_volume_A3": 13.7}, "guest_to_neighbours_A": {"Ru": [2.52, 2.57, 2.57, 2.58, 2.59, 2.66, 2.66], "Al": [2.76, 2.96, 2.98, 2.98, 2.99, 2.99]}, "guest_Voronoi_volume_A3": 13.8, "largest_move_of_the_host_A": 0.05, "guest_Bader_charge_e": 0.69, "segregation_energy_eV": 0.38}}], "lowest_form": {"segregation_energy_eV": {"r²SCAN": -0.26, "PBEsol": -0.37, "RPBE": -0.3}, "agreement": "The methods agree on the sign. In r²SCAN, PBEsol and RPBE the boundary binds the guest. They span 0.11 eV, or 30% of the largest.", "second_code": "On the same structures and the relaxations' k-points, VASP's r²SCAN differs from our DFT code's by -0.001 eV, or 0.4% of the value."}, "cohesion": {"method": "The cell is parted at the weakest cut that was found for the clean boundary (others may be as weak) by 13 Å of vacuum, with a dipole correction, and relaxed. The change in the work of separation is the guest's energy on the faces less that in its lowest form at the boundary (Rice and Wang's measure), so a positive one strengthens it and a negative one embrittles it. This is ideal brittle parting, with no plasticity, and it matters only as far as the guest gathers there. r²SCAN relaxed 3 of the potential's forms on the faces.", "lab_check": "Too few measurements could be compared to pass or fail our changes to cohesion in conducting compounds. r²SCAN had the right sign for 0 of 2 guests that mechanical tests find to strengthen NiAl's boundaries, or for 2 of 2 with the guest left where the cut finds it. No other compound was checked.", "doubts": ["Some of these results are doubtful; see the notes after them."], "with_the_guest_in_its_lowest_form_on_or_just_under_either_face": {"form": "in place of Al, 2.3 Å beneath the outermost plane of a face that ends in Al and Ru", "r²SCAN": {"site_without_the_guest": {"neighbours": "8 Ru at a mean 2.58 Å and 6 Al at a mean 2.99 Å", "Voronoi_volume_A3": 13.2}, "guest_to_neighbours_A": {"Ru": [2.49, 2.59, 2.59, 2.59, 2.6, 2.62, 2.63, 2.63], "Al": [2.95, 2.99, 2.99, 3.01, 3.01, 3.02]}, "guest_Voronoi_volume_A3": 13.4, "largest_move_of_the_host_A": 0.09, "guest_Bader_charge_e": 0.94, "change_in_work_function_eV": -0.03, "segregation_energy_eV": 0.04}, "change_in_work_of_separation_eV_per_guest": {"r²SCAN": 0.3, "PBEsol": 0.33, "RPBE": 0.26}, "at_this_coverage": {"r²SCAN": {"J_m2": 0.06, "percent_of_the_clean_work": 1.1}}, "agreement": "The methods agree on the sign. In r²SCAN, PBEsol and RPBE it raises the work of separation of the boundary. They span 0.07 eV, or 21% of the largest."}, "with_the_guest_left_where_that_cut_finds_it": {"form": "in place of Al, in the outermost plane of a face that ends in Al and Ru", "r²SCAN": {"site_without_the_guest": {"neighbours": "5 Ru at a mean 2.56 Å and 3 Al at a mean 2.91 Å"}, "guest_to_neighbours_A": {"Ru": [2.41, 2.48, 2.5, 2.5, 2.58], "Al": [2.91, 2.91, 2.93]}, "largest_move_of_the_host_A": 0.14, "guest_Bader_charge_e": 0.54, "change_in_work_function_eV": -0.03, "segregation_energy_eV": 1.01}, "change_in_work_of_separation_eV_per_guest": {"r²SCAN": 1.27, "PBEsol": 1.21, "RPBE": 1.06}, "at_this_coverage": {"r²SCAN": {"J_m2": 0.23, "percent_of_the_clean_work": 4.8}}, "agreement": "The methods agree on the sign. In r²SCAN, PBEsol and RPBE it raises the work of this parting, which isn't the easiest. They span 0.21 eV, or 17% of the largest."}, "notes_on_the_results": {"doubts": ["In r²SCAN, on the faces, the cell without the guest is magnetic, which may be an artefact."]}}, "structure": {"about": "The lowest form at the boundary, relaxed in r²SCAN, in Å, from the guest outwards. The boundary is normal to z.", "cell": [[8.437, 5.167, 0.0], [-8.437, 5.167, 0.0], [0.0, 0.0, 27.069]], "atoms": "W 0.00 0.00 0.00; Ru 0.00 -2.53 0.00; Ru 0.00 2.56 0.00; Ru 0.00 -0.80 2.49; Ru 0.00 -0.80 -2.49; Ru 2.09 0.94 -1.29; Ru 2.09 0.95 1.29; Ru -2.09 0.94 -1.29; Ru -2.09 0.94 1.29; Al 2.12 -1.66 1.36; Al 2.12 -1.66 -1.36; Al -2.13 -1.66 1.36; Al -2.13 -1.66 -1.36; Al 0.00 1.80 -2.53; Al 0.00 1.80 2.53; Al 4.19 -0.03 0.00; Al -4.20 -0.03 0.00; Al 0.00 -3.38 2.52; Al 0.00 -3.38 -2.52; Al 2.11 0.04 -3.75; Al 2.11 0.04 3.75; Al -2.11 0.04 -3.75; Al -2.11 0.04 3.75; Al 2.12 3.51 -1.36; Al -2.12 3.51 -1.36; Al -2.12 3.52 1.36; Al 2.12 3.52 1.36; Ru 4.19 2.55 0.00; Ru -4.20 2.55 0.00; Ru 4.22 -0.76 -2.46; Ru 4.22 -0.75 2.46; Ru -4.22 -0.75 2.46; Ru -4.22 -0.76 -2.46; Ru 2.10 -2.53 3.74; Ru 2.10 -2.54 -3.74; Ru -2.10 -2.53 3.74; Ru -2.10 -2.54 -3.74; Ru 0.00 0.91 -4.94; Ru 0.00 0.91 4.94; Ru 0.00 4.39 -2.45; Ru 0.00 4.39 2.45; Ru 2.11 2.63 -3.74; Ru -2.11 2.63 -3.74; Ru 2.11 2.63 3.74; Ru -2.11 2.63 3.74; Al 0.00 5.16 0.00; Al 0.00 -1.67 -4.96; Al 0.00 -1.67 4.97; Al 4.23 1.83 -2.53; Al -4.23 1.82 -2.53; Al 4.23 1.83 2.53; Al -4.23 1.83 2.53; Al 0.00 3.51 -4.92; Al 0.00 3.51 4.93; Ru 6.32 0.95 1.26; Ru 6.32 0.95 -1.26; Ru 0.00 -4.25 4.94; Ru 0.00 -4.26 -4.94; Ru -6.33 0.95 -1.26; Ru -6.33 0.95 1.26; Ru 4.22 0.92 -4.94; Ru -4.22 0.92 -4.94; Ru 4.22 0.92 4.94; Ru -4.22 0.92 4.94; Ru 2.11 -0.83 -6.18; Ru 2.11 -0.82 6.18; Ru -2.11 -0.82 -6.18; Ru -2.12 -0.82 6.18; Al 4.22 -1.66 4.92; Al 4.22 -1.66 -4.92; Al -4.22 -1.66 -4.92; Al -4.22 -1.66 4.92; Al 2.11 1.76 -6.17; Al -2.11 1.76 -6.17; Al 2.11 1.76 6.17; Al -2.11 1.76 6.17; Al 6.33 0.04 -3.75; Al -6.33 0.04 3.75; Al -6.33 0.04 -3.75; Al 6.33 0.04 3.75; Al 2.11 -3.41 -6.17; Al -2.11 -3.41 -6.17; Al 2.11 -3.41 6.18; Al -2.11 -3.41 6.18; Al 0.00 0.06 -7.37; Al 0.00 0.06 7.37; Ru 0.00 -2.53 -7.38; Ru 0.00 -2.52 7.38; Ru 0.00 2.65 -7.37; Ru 0.00 2.65 7.37; Al 4.22 0.07 -7.37; Al 4.22 0.07 7.37; Al -4.22 0.07 -7.37; Al -4.22 0.07 7.37; Ru 4.22 -2.52 -7.37; Ru -4.22 -2.52 -7.37; Ru 4.22 -2.52 7.37; Ru -4.22 -2.52 7.37; Ru 6.32 -0.82 6.17; Ru 6.33 -0.83 -6.17; Ru -6.33 -0.83 -6.17; Ru -6.33 -0.82 6.17; Ru 2.11 0.90 -8.61; Ru -2.11 0.90 -8.61; Ru 2.11 0.90 8.61; Ru -2.11 0.90 8.61; Al 0.00 -5.10 -7.37; Al 0.00 -5.10 7.37; Al 2.11 -1.69 -8.62; Al -2.11 -1.69 -8.62; Al 2.11 -1.69 8.62; Al -2.11 -1.69 8.62; Al 2.11 3.48 -8.62; Al -2.11 3.48 -8.62; Al 2.11 3.48 8.62; Al -2.11 3.48 8.62; Ru 0.00 -0.81 -9.80; Ru 0.00 -0.81 9.80; Al 0.00 1.78 -9.79; Al 0.00 1.78 9.79; Al 0.00 -3.39 -9.80; Al 0.00 -3.39 9.80; Ru 4.22 -0.81 -9.80; Ru -4.22 -0.81 -9.80; Ru 4.22 -0.81 9.80; Ru -4.22 -0.81 9.80; Ru 6.33 0.90 -8.61; Ru 6.32 0.90 8.61; Ru -6.33 0.90 -8.61; Ru 0.00 4.36 -9.80; Ru -6.33 0.90 8.61; Ru 0.00 4.36 9.80; Al 4.22 1.78 -9.79; Al 4.21 1.78 9.79; Al -4.22 1.78 -9.79; Al -4.22 1.78 9.79; Al 2.11 0.01 -11.02; Al -2.11 0.01 -11.02; Al 2.11 0.01 11.02; Al -2.11 0.01 11.02; Ru 2.11 -2.58 -11.08; Ru -2.11 -2.58 -11.08; Ru 2.11 2.59 -11.08; Ru -2.11 2.59 -11.08; Ru 2.11 -2.58 11.08; Ru 2.11 2.59 11.08; Ru -2.11 -2.58 11.08; Ru -2.11 2.59 11.08; Al 0.00 -1.69 -12.17; Al 0.00 -1.69 12.17; Ru 0.00 0.88 -12.28; Ru 0.00 0.88 12.28; Al 0.00 3.48 -12.17; Al 0.00 3.48 12.17; Al 6.33 0.01 -11.02; Al -6.33 0.01 -11.02; Al 6.33 0.01 11.02; Al -6.33 0.01 11.02; Al 4.22 -1.69 -12.17; Al -4.22 -1.69 -12.17; Al 4.22 -1.69 12.17; Al -4.22 -1.69 12.17; Ru 0.00 -4.29 -12.28; Ru 0.00 -4.29 12.28; Ru 4.22 0.88 -12.28; Ru -4.22 0.88 -12.28; Ru 4.22 0.88 12.28; Ru -4.22 0.88 12.28; Ru 2.11 -0.74 -13.53; Ru -2.11 -0.74 -13.53; Al 2.11 1.86 -13.53; Al -2.11 1.86 -13.53; Al 2.11 -3.31 -13.53; Al -2.11 -3.31 -13.53; Ru 6.33 -0.74 -13.53; Ru -6.33 -0.74 -13.53"}, "notes_on_the_results": {"doubts": ["In r²SCAN, at the boundary, the cell without the guest is magnetic, which may be an artefact."]}, "run_times": ["relaxations with the learned potential PET-MAD, which propose the guest's sites, 3 runs (128 to 176 atoms): 67 to 284 s each on 16 vCPUs (AMD EPYC).", "r²SCAN relaxation in our DFT code, 7 runs (128 to 176 atoms): 93 to 333 s each on 8 vCPUs (AMD EPYC, Intel Xeon).", "r²SCAN single point, with a search for lower electronic states, in our DFT code (128 atoms): 162 s on 16 vCPUs (AMD EPYC).", "r²SCAN single point, with a search for lower electronic states, in our DFT code, 5 runs (128 to 176 atoms): 51 to 101 s each on one H200.", "PBEsol stresses of the perfect crystal, for its lattice, in our DFT code (2 atoms): 5 s on 16 vCPUs (AMD EPYC).", "PBEsol single point, with a search for lower electronic states, in our DFT code, 6 runs (128 to 176 atoms): 17 to 38 s each on one H200.", "RPBE stresses of the perfect crystal, for its lattice, in our DFT code (2 atoms): 5 s on 16 vCPUs (AMD EPYC).", "RPBE single point, with a search for lower electronic states, in our DFT code, 4 runs (128 to 176 atoms): 21 to 43 s each on one H100.", "r²SCAN single point, with a search for lower electronic states, in our DFT code, 3 runs (176 atoms): 91 to 134 s each on one H100.", "PBEsol single point, with a search for lower electronic states, in our DFT code (176 atoms): 23 s on one H100.", "RPBE single point, with a search for lower electronic states, in our DFT code, 3 runs (176 atoms): 22 to 41 s each on one H200.", "r²SCAN relaxation in our DFT code, 3 runs (176 atoms): 25 to 30 s each on one H200.", "r²SCAN relaxation in our DFT code, 2 runs (176 atoms): 32 to 52 s each on one H100."]}